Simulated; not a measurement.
{"step": "Al(hfac)(CH3)* → Al(CH3)* + hfac*", "abbreviations": {"hfac": "hexafluoroacetylacetonate, C5HO2F6"}, "face": "Cu(111)", "about": "Part of a network of reactions for the thermal atomic layer deposition of Cu on itself. The slab was cut from the crystal at rev-vdW-DF2's lattice (a = 3.608 Å), and is 6.2 Å thick, with its lowest 50% of atoms held. In rev-vdW-DF2's tests of this slab with Cl, CO and an adatom, a finer k-mesh than the energies' moved an energy of adsorption by up to 0.02 eV (1.4%), a wider cell (where the site was the same) by 0.03 eV (2.2%), and more held layers by 0.04 eV (3.0%), where the percentages are of those energies' mean size.", "method": "Plane-wave PAW DFT in our DFT code. rev-vdW-DF2 made the structures and vibrations, from starts that learned potentials proposed, and r²SCAN+rVV10, optB88-vdW and RPBE are single points on those structures. optB88-vdW is close kin to rev-vdW-DF2, so their agreement shows little, and RPBE has no dispersion, so it binds large fragments too weakly. A star marks what is adsorbed. Each fragment is alone in its cell on a clean face, where a film that grows is crowded and rough. Energies are electronic, with no zero-point energy unless they say so. The slab is Cu100, with its lowest 50 atoms held, in a cell of 1.41 nm² by 25 Å, with a dipole correction. Its k-mesh is 2×2 shifted for structures and 3×3 shifted for energies, which are extrapolated from a Gaussian smearing of 0.2 eV. Each energy had a search for lower electronic states. rev-vdW-DF2's also tested for a magnet, and the other methods have spin only where it found one. Wavenumbers are with the slab held still, so by the reduced mass the stretch of a bond to one of its atoms is too low, by up to about half where that atom is much the lighter. Reactants and products are each at their lowest found, and apart, from runs that aren't among those timed here. Atoms count as bonded within 1.22 times the sum of their covalent radii plus 0.1 Å, and hollows of different stacking aren't told apart.", "search": "The learned potential PET-MAD began 32 scans, and refined the lowest, which it also tried at 24 other places. Another learned potential climbed from 32 copies of the lowest tops. DFT tried 2 of the lowest paths, and a lower one may exist. Moves between sites and conformers are taken to be faster than the step. One calculator jumped between all these structures, which is the likely cause of any warning on its trajectory's energy.", "known_errors": ["Against 15 barriers of small molecules on Ru, Rh, Ir and NiAl, derived from measurements (three are those of functionals that match molecular beams, one of them RPBE), the mean absolute error was 0.41 eV (46% of the mean size) in rev-vdW-DF2, 0.50 (55%) in r²SCAN+rVV10, 0.35 (39%) in optB88-vdW and 0.16 (18%) in RPBE. On average rev-vdW-DF2 put the 7 from the gas 0.56 eV (77%) too low, the 5 splittings on the surface 0.29 eV (31%) too low and the 3 recombinations 0.28 eV (22%) too high. In rev-vdW-DF2, 29 differences between them of over 0.2 eV (0.87 on average) were 58% off, and 86% had the right sign. So rev-vdW-DF2 missed our pass mark (0.2 eV and 25%, with differences under 50% off and 85% right in sign). RPBE met it. Trends between faces are barely tested. No measured case had a halogen, a precursor or a large ligand, or was on Mo or a silicide.", "In all 26 whole reactions that were checked against tabulated enthalpies (of metal halides, carbonyls and RuO₄), all four methods put the way from the gaseous precursor to the film too far uphill, by a mean 1.6 to 1.9 eV a molecule (47% to 57% of the mean size). Their spread doesn't show this error, and how it's shared among the steps is unknown.", "A random 162 steps were searched again on PET-MAD alone, about three times as hard and from another seed. In rev-vdW-DF2 its top was over 0.1 eV lower (about 14% of a typical barrier) in 24, and that much higher in 11. Only 10 of the lower ones were converged saddles that lead to the products, and those were at most 0.5 eV lower.", "As a test of the program alone, VASP made r²SCAN+rVV10 single points on the same structures for 1099 steps of smaller fragments without spin. Its barriers differed from our DFT code's by a mean 0.004 eV (0.6% of their mean size), and by at most 0.03."], "outcome": "The top is a saddle that was converged on DFT's forces, with a negative curvature along its mode. DFT relaxations from its two sides gave the structures before and after it. Those could stop at 0.05 eV/Å, so either may be a shelf and no true minimum.", "top_above_the_reactants_eV": {"rev-vdW-DF2": 1.6, "r²SCAN+rVV10": 1.57, "optB88-vdW": 1.63, "RPBE": 1.6, "range": "0.06 eV, 4% of their mean size (0.06 eV without RPBE)"}, "reaction_energy_eV": {"rev-vdW-DF2": 1.68, "r²SCAN+rVV10": 1.52, "optB88-vdW": 1.76, "RPBE": 1.73, "range": "0.24 eV, 14% of their mean size (0.24 eV without RPBE)", "signs": "agree"}, "rates": {"about": "By transition-state theory, at kT/h over the highest in free energy of the top and the two sides, with no tunnelling, diffusion or count of equivalent paths. Where two fragments meet, a constant is per site, and is to be multiplied by both coverages. The adsorbate's atoms vibrate harmonically on a rigid slab, with imaginary modes and those under 50 cm⁻¹ raised to that, which understates the entropy of what is loosely bound.", "°C": [200, 300, 400], "forward": {"rev-vdW-DF2_zero_point_change_to_the_top_eV": -0.05, "rev-vdW-DF2_prefactor_over_the_top_at_300_°C_per_s": "1.6e+13", "log10_rate_constant_per_s": {"rev-vdW-DF2": [-3.4, -0.5, 1.6], "r²SCAN+rVV10": [-3.1, -0.2, 1.9], "optB88-vdW": [-4.1, -0.8, 1.4], "RPBE": [-3.7, -0.5, 1.6], "range": [1.0, 0.6, 0.5], "range_without_RPBE": [1.0, 0.6, 0.5]}}, "backward": {"rev-vdW-DF2_zero_point_change_to_the_top_eV": 0.0, "rev-vdW-DF2_prefactor_over_the_top_at_300_°C_per_s": "9.2e+11", "log10_rate_constant_per_s": {"rev-vdW-DF2": [12.8, 12.6, 12.5], "r²SCAN+rVV10": [11.5, 11.5, 11.6], "optB88-vdW": [13.0, 13.1, 12.9], "RPBE": [13.0, 13.1, 12.9], "range": [1.5, 1.6, 1.3], "range_without_RPBE": [1.5, 1.6, 1.3]}}}, "in_rev-vdW-DF2": {"apart": {"Al(hfac)(CH3)*": "Al to 3 Cu", "Al(CH3)*": "Al to 3 Cu", "hfac*": "O to 2 Cu (×2)"}, "along_the_path": {"before": {"eV_against_the_top_on_the_structures_mesh": -1.56, "parting_Al1–O11_Å": 1.88, "bonded": "Al to 3 Cu"}, "top": {"eV_against_the_top_on_the_structures_mesh": 0.0, "parting_Al1–O11_Å": 2.96, "bonded": "Al to 3 Cu; O to 1 Cu (×2)"}, "after": {"eV_against_the_top_on_the_structures_mesh": -0.02, "parting_Al1–O11_Å": 3.56, "bonded": "Al to 3 Cu; O to 1 Cu (×2)"}}, "at_the_top": {"bonds_to_the_slab_Å": {"Al1–Cu(s)": [2.37, 2.41, 2.65], "O6–Cu(s)": [2.02], "O11–Cu(s)": [2.08]}, "own_bonds_Å": {"Al1–C2": 1.95, "O6–C7": 1.26, "C7–C8": 1.41, "C8–C10": 1.4, "C10–O11": 1.27, "C10–C12": 1.55, "C12–F13": 1.35, "C12–F14": 1.36, "C12–F15": 1.35, "C7–C16": 1.55, "C16–F17": 1.35, "C16–F18": 1.37, "C16–F19": 1.35}, "bader_charge_e": 0.12, "bader_charges_e": {"Al1": 1.66, "C2": -0.74, "O6": -1.13, "C7": 0.85, "C8": -0.04, "C10": 0.82, "O11": -1.15, "C12": 1.73, "F13": -0.63, "F14": -0.63, "F15": -0.64, "C16": 1.73, "F17": -0.63, "F18": -0.64, "F19": -0.63}, "work_function_eV": {"clean": 5.04, "with_it": 4.98}, "d_band_centre_of_the_bonded_atoms_when_clean_eV": -2.45, "largest_move_of_a_slab_atom_Å": 0.13, "wavenumbers_cm-1": "51i 16 21 23 25 28 35 48 77 85 94 105 110 126 144 182 219 225 231 250 282 310 329 418 431 486 501 545 556 624 628 635 649 697 707 743 774 812 913 1036 1054 1068 1121 1132 1143 1163 1199 1252 1390 1391 1422 1513 1560 2937 3017 3027 3133", "structure_Å": "Al1 0.00 0.00 1.91; C2 -0.07 0.10 3.85; H3 0.80 -0.42 4.30; H4 -0.99 -0.38 4.23; H5 -0.06 1.15 4.18; O6 -3.71 -3.33 2.11; C7 -3.36 -4.01 3.11; C8 -2.07 -4.20 3.63; H9 -1.97 -4.82 4.52; C10 -0.91 -3.61 3.12; O11 -0.80 -2.84 2.11; C12 0.42 -3.97 3.82; F13 0.28 -4.16 5.15; F14 0.92 -5.12 3.29; F15 1.35 -3.01 3.63; C16 -4.53 -4.74 3.81; F17 -4.23 -5.17 5.05; F18 -4.88 -5.84 3.08; F19 -5.61 -3.95 3.89; Cu(s) 1.60 1.04 0.07; Cu(s) 0.38 -1.16 -0.12; Cu(s) -0.96 1.09 -0.02; Cu(s) -3.48 -3.37 0.10; Cu(s) -0.92 -3.37 0.10"}}, "notes": ["Whatever has over nine atoms other than H is in a wider cell than the rest. Each energy is taken against its own cell's clean slab.", "In rev-vdW-DF2, optB88-vdW, RPBE the top lies below the reactants or the products, so the barrier is only the rise to the higher of those."], "run_times": ["a search for a fragment's poses with the learned potential PET-MAD (119 atoms): 1,722 s on 16 vCPUs (Intel Xeon).", "a search for a step's saddles with the learned potential PET-MAD (119 atoms): 2,261 s on 16 vCPUs (Intel Xeon).", "rev-vdW-DF2 search for a saddle and its ends in our DFT code, with the learned potential PET-MAD choosing the steps, 2 runs (119 atoms): 790 to 3,333 s each on 16 vCPUs (AMD EPYC, Intel Xeon).", "rev-vdW-DF2 relaxation of a slab in our DFT code (100 atoms): 52 s on 16 vCPUs (AMD EPYC).", "rev-vdW-DF2 single point on a slab in our DFT code, with a search for lower electronic states, 2 runs (100 atoms): 39 to 812 s each on 16 vCPUs (AMD EPYC, Intel Xeon).", "r²SCAN+rVV10 single point on a slab in our DFT code, with a search for lower electronic states, 2 runs (100 to 119 atoms): 264 to 362 s each on 16 vCPUs (AMD EPYC).", "optB88-vdW single point on a slab in our DFT code, with a search for lower electronic states, 2 runs (100 to 119 atoms): 176 to 194 s each on 16 vCPUs (Intel Xeon).", "RPBE single point on a slab in our DFT code, with a search for lower electronic states, 2 runs (100 to 119 atoms): 118 to 288 s each on 16 vCPUs (Intel Xeon).", "searches for saddles and their ends with a learned potential, and not DFT (119 atoms): 47 s on one shared H100.", "a run of our DFT code that needed more memory (119 atoms): 940 s on 16 vCPUs (Intel Xeon).", "rev-vdW-DF2 single point on a slab in our DFT code, with a search for lower electronic states (119 atoms): 376 s on 32 vCPUs (AMD EPYC).", "rev-vdW-DF2 force constants of an adsorbate by finite differences in our DFT code, 4 runs (119 atoms): 1,928 to 2,645 s each on 16 vCPUs (Intel Xeon)."]}